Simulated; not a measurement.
{"formula": "MnNiRhPt", "space_group": "Pmmm", "property": "magnetic moments under pressure", "method": {"name": "r²SCAN, from cells of slightly less and more volume with the shape and atoms relaxed, at 0 K", "program": "dft", "known_error": "In our tests of r²SCAN on three strongly magnetic metals, the net moment's fall with pressure was within 12% of the measured one in two of them, but three times too small in YFe₂, and in 29 crystals whose d ln m/d ln V was 1 or more, another meta-GGA found no magnetic order in half, and typically differed by a factor of two in the rest."}, "notes": ["The values leave out spin–orbit coupling.", "The remaining notes are on the crystal's structure and ground state.", "r²SCAN can give a metal moments that are too large, or that the real one lacks, and can choose the wrong order."], "caution": "The crystal's structure or ground state is in some doubt; see the notes after the results.", "values": {"log_moment_slope_with_log_volume": 0.81, "hydrostatic_bulk_modulus_GPa": 200}, "structure": {"cell": {"a": 3.602, "b": 3.825, "c": 3.895}, "sites": [["Mn", "1a", 0, 0, 0], ["Ni", "1g", 0, 0.5, 0.5], ["Rh", "1f", 0.5, 0.5, 0], ["Pt", "1d", 0.5, 0, 0.5]], "relaxed_in": "r²SCAN", "starting_structure": "a calculated one from the Open Quantum Materials Database"}, "ground_state": {"method": "r²SCAN", "program": "dft", "energy_above_hull_meV_per_atom": 50, "magnetic_order": "ferrimagnetic"}, "notes_on_the_results": {"notes": ["With 2% less and more volume (steps of 0.02 in ln V), and the shape and atoms relaxed, in the same magnetic order, the pressure changes by +4.21 and −3.79 GPa, which is a bulk modulus of 200 GPa. Each 1% of volume changes a by 0.33%, b by 0.35% and c by 0.32%.", "The integral of the spin density's size, which is 1.39 μB per atom, changes by −1.65% when squeezed and by +1.60% when stretched, so d ln m/d ln V is 0.81. The net moment changes by −0.034 and +0.034 μB per formula unit.", "The remaining notes are on the crystal's structure and ground state.", "In its magnetic order, a distortion shifts atoms by up to 0.01 Å, which is averaged out in the structure that is given."]}, "run_times": {"this_property": ["r²SCAN relaxation in a fixed cell, 6 runs (8 atoms, 784 k-points, spin-polarised): from 9 s (1 step) to 35 s (3 steps) on 16 vCPUs, summing to 1.9 min."]}}